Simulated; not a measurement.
{"formula": "Mg4RhSn2", "space_group": "Cmmm", "property": "optical response and colour of a metal", "method": {"name": "r²SCAN", "program": "dft", "known_error": "In our tests on 21 metals, its reflectance near 633 nm missed the measured one by 4 percentage points in the median, but by 19 to 28 in copper, TiN and AuAl₂, and in an earlier test by 38 in VN."}, "notes": ["The spectrum is that of independent particles, without local fields or spin–orbit coupling. The free electrons' damping isn't calculated, but taken as 0.1 eV. The transitions between bands are smeared by 0.1 eV, and their lifetimes, which would smooth peaks and dips, are left out.", "A reflectance is a flat surface's at normal incidence, and the colour is that of its mirror reflection in daylight. They and ε are means over polarisations. The film is free-standing and has that mean ε, and the sunlight is AM1.5G. The sphere is far smaller than the wavelength, and a value for a range is a mean over photon energy. The dip is the lowest clear local minimum from 390 to 750 nm, and its place is only rough.", "The lowest plasmon is taken as the first energy at which ε₁ rises through zero with an ε₂ under 2, or under 5 if that zero is sharp. The strongest peak of energy loss can lie far higher. Over 8 eV ε₁ often grazes zero, so the plasmon can be many eV wide, and another zero could have counted. Its energy hasn't been tested against measurement."], "values": {"unscreened_plasma_energy_of_free_electrons_eV": 4.65, "least_unscreened_plasma_energy_over_polarisations_eV": 3.52, "polarisation_of_plasmon_and_onset": "along a", "lowest_plasmon_eV": 13.7, "interband_onset_eV": null, "reflectance_percent": {"450 nm": 50, "550 nm": 50, "633 nm": 55, "650 nm": 55}, "permittivity_at_633_nm": {"ε1": -0.95, "ε2": 18}, "dip_in_reflectance": {"wavelength_nm": 450, "reflectance_percent": 50}, "interband_ε2": {"0.5 eV": 29, "0.75 eV": 22, "1 eV": 23, "1.25 eV": 17, "1.5 eV": 22, "2 eV": 17, "3 eV": 16, "5 eV": 7.2}, "plasmonic_quality_−ε1/ε2_at_633_nm": 0.05, "colour_CIELAB": {"L*": 77, "a*": 2, "b*": 1, "C*": 2}, "sunlight_absorbed_by_an_opaque_piece_percent": 44, "daylight_through_a_10_nm_film_percent": 27, "width_of_hyperbolic_range_eV": 0.0, "absorption_of_a_small_sphere_in_water_um2_per_um3": {"400 to 700 nm": 15, "700 to 1350 nm": 5.5}, "mean_interband_ε2_from_800_to_2500_nm": 22}, "structure": {"cell": {"a": 8.069, "b": 8.411, "c": 4.336}, "sites": [["Mg", "4e", 0.25, 0.25, 0], ["Mg", "4h", 0.2781, 0, 0.5], ["Rh", "2a", 0, 0, 0], ["Sn", "4j", 0, 0.2184, 0.5]], "relaxed_in": "r²SCAN", "starting_structure": "a calculated one from the Alexandria database"}, "ground_state": {"method": "r²SCAN", "program": "dft", "energy_above_hull_meV_per_atom": 112, "magnetic_order": "none"}, "notes_on_the_results": {"notes": ["The free electrons' plasma energy is 4.65 eV (6.1 along a, 3.5 along b and 4.0 along c). The plasmon is given for light polarised along a, where the crystal conducts best. That polarisation's ε₁ first rises through zero at 2.87 eV, but with an ε₂ of 14 that is too damped to count as a plasmon. The lowest zero that is sharp, or has little loss, is the plasmon at 13.70 eV.", "Up to 8 eV, the mean ε₂ of the transitions between bands has a local peak of 22 at 1.6 eV. For light polarised along a, the ε₂ of the transitions between bands is already over 1 at 0.3 eV, the lowest energy that is looked at, so no onset is given. A clear window, in which it stays under 1 just above the plasmon, is looked for only where the plasmon lies under 5 eV.", "At 633 nm, by axis, ε is −8.8 + 16i along a, 3.4 + 18i along b and 2.5 + 20i along c. Depending on the polarisation, it reflects 63% along a, 49% along b and 52% along c, a contrast of 14 points.", "The absorption of a small sphere of it in water has no strong, clear peak between 0.5 and 5 eV, but rises to 77 μm² per μm³ by 5 eV. The sphere's plasmon needs ε₁ near −3.5 and a small ε₂.", "From 0.58 eV to 2.90 eV, ε₁ is negative for one polarisation and positive for another, and that is the widest of several such stretches. But to count as hyperbolic it has to be larger in size than ε₂ in both, and no such range is 0.05 eV wide. Within that stretch it comes nearest at 1.31 eV, where ε is −12 + 18i along a, 8.9 + 24i along b and 10 + 15i along c."]}, "run_times": {"this_property": ["r²SCAN single point with independent-particle optics (7 atoms, 448 k-points, 112-point k-mesh for the optics, 91 bands, k·p interpolation between the k-points): 44 s on 4 vCPUs (AMD EPYC)."]}}